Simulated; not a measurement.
{"formula": "Y2Rh2Sn3", "space_group": "C2/m", "property": "Mössbauer parameters", "of": {"nucleus": "119Sn"}, "method": {"name": "r²SCAN", "program": "dft", "known_error": "In our tests its isomer shifts missed 27 measured ones by 0.12 mm/s on average, and its splittings were typically a quarter off, and too large for tin(II)."}, "notes": ["The parameters are for atoms at rest. Velocities are for the γ ray of 23.87 keV. The splitting has the sign of eQVzz, for the excited level's tabulated quadrupole moment Q of −132 mb (Stone, IAEA, INDC(NDS)-0833, 2021). A site's number counts its element's sites in the structure's order.", "The isomer shift is against CaSnO₃ or SnO₂, from the density at the nucleus by a straight line that is fitted to the measured shifts of 27 sites. How well it ranks similar crystals hasn't been tested.", "Spin–orbit coupling is left out, which can move the gradients at and beside Sn. In our tests it moved some heavy elements' by next to nothing, and Bi's in Bi₂Se₃ by over half."], "structure": {"cell": {"a": 10.556, "b": 4.312, "c": 7.28, "beta": 113.96}, "sites": [["Y", "4i", 0.3496, 0, 0.2042], ["Rh", "4i", 0.3601, 0, 0.7868], ["Sn", "2a", 0, 0, 0], ["Sn", "4i", 0.1256, 0, 0.4514]], "relaxed_in": "r²SCAN", "starting_structure": "a calculated one from the Alexandria database"}, "values": {"sites": {"Sn1": {"isomer_shift_mm_per_s": 1.53, "quadrupole_splitting_mm_per_s": -1.62, "Vzz_1e21_V_per_m2": 18.9, "asymmetry": 0.45, "Vzz_axis": "towards a neighbouring Sn"}, "Sn2": {"isomer_shift_mm_per_s": 1.78, "quadrupole_splitting_mm_per_s": -1.16, "Vzz_1e21_V_per_m2": 14.0, "asymmetry": 0.12, "Vzz_axis": "at 64° to its shortest bond (to Rh)"}}, "mean_isomer_shift_mm_per_s": 1.7}, "ground_state": {"method": "r²SCAN", "program": "dft", "energy_above_hull_meV_per_atom": 73, "magnetic_order": "none"}, "notes_on_the_results": {"notes": ["By Löwdin's projections, Sn1's valence shell holds 1.28 s and 2.94 p electrons, of which the p orbital along the axis of Vzz holds 0.80 electrons, and the two across it 1.07 each on average; Sn2's valence shell holds 1.35 s and 2.82 p electrons, of which the p orbital along the axis of Vzz holds 0.83 electrons, and the two across it 1.00 each on average. These counts move charge from anions to cations, so they compare only between sites with like neighbours, and to about 0.03 electron. In our tests such counts followed large changes of a gradient, but not always those of about 10%. In a few test crystals an s electron was worth about +3.6 mm/s of shift, and a p electron −0.4."]}, "run_times": {"this_property": ["r²SCAN single point with electric field gradients, 2 runs (7 atoms): 14 s (1,323 k-points) and 26 s (2,673 k-points) on 16 vCPUs (AMD EPYC).", "r²SCAN single point (7 atoms, 672 k-points): 15 s on 16 vCPUs (AMD EPYC).", "Together these used 15 vCPU-minutes."]}}